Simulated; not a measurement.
{"formula": "Sc6ZnIn3", "space_group": "P2_1/m", "property": "relaxed structure and formation energy", "method": {"name": "r²SCAN", "program": "dft", "known_error": "On alloys and other crystals with few anions or none in our tests, it missed measured formation enthalpies by 0.05 eV per atom and volumes by 1.5% on average. Its competing phases and elements may have used any of our builds. Put on one zero, their energies agreed within 0.13 meV per atom in nine of ten, but about one magnetic run in fifty ended in another state."}, "notes": ["A learned potential took the relaxation's first steps, and DFT finished it. No distortion of lower symmetry was looked for, except any that an order of spins or orbitals brings, so the crystal may be unstable against one.", "The hull is built from a list of measured and predicted phases of these elements, in the same method. Most of those were relaxed by a learned potential and then loosely by DFT, which in a few left the potential's cell as it was.", "In our tests the cohesive energies of 22 transition metals missed by 0.4 eV per atom on average, and a compound carries its elements' errors in proportion.", "The states at the Fermi level are averaged over about 0.1 eV.", "A label such as Sc1 counts that element's sites, in the structure's order.", "The formation energy is relative to hcp Sc (ferromagnetic in r²SCAN, unlike the real metal; the moments lower that metal by about 40 meV per Sc atom), hcp Zn and tetragonal In.", "Our list of phases has no other structure of this formula, so none was compared.", "r²SCAN can give a metal moments that are too large, or that the real one lacks, and can choose the wrong order."], "caution": "Some of these results are doubtful; see the notes after them.", "structure": {"cell": {"a": 8.597, "b": 4.991, "c": 10.817, "beta": 108.38}, "sites": [["Sc", "2e", 0.0434, 0.25, 0.4169], ["Sc", "2e", 0.269, 0.25, 0.0078], ["Sc", "2e", 0.3602, 0.25, 0.3301], ["Sc", "2e", 0.4146, 0.25, 0.6295], ["Sc", "2e", 0.6468, 0.25, 0.1903], ["Sc", "2e", 0.8261, 0.25, 0.8224], ["Zn", "2e", 0.5421, 0.25, 0.9013], ["In", "2e", 0.1253, 0.25, 0.7192], ["In", "2e", 0.7216, 0.25, 0.5228], ["In", "2e", 0.9704, 0.25, 0.1165]], "relaxed_in": "r²SCAN", "before_relaxation": {"source": "a calculated one from the Alexandria database", "space_group": "P2_1/m", "cell": {"a": 8.632, "b": 4.99, "c": 10.881, "beta": 108.55}, "sites": [["Sc", "2e", 0.0431, 0.25, 0.4186], ["Sc", "2e", 0.2686, 0.25, 0.0098], ["Sc", "2e", 0.3596, 0.25, 0.3297], ["Sc", "2e", 0.4122, 0.25, 0.6302], ["Sc", "2e", 0.6472, 0.25, 0.1911], ["Sc", "2e", 0.8231, 0.25, 0.825], ["Zn", "2e", 0.5395, 0.25, 0.9038], ["In", "2e", 0.1237, 0.25, 0.7202], ["In", "2e", 0.7214, 0.25, 0.5242], ["In", "2e", 0.9706, 0.25, 0.1182]]}}, "values": {"formation_energy_eV_per_atom": -0.417, "energy_above_hull_meV_per_atom": 61, "cohesive_energy_eV_per_atom": 3.7, "band_gap_eV": 0.0, "states_at_fermi_level_per_eV_per_atom": 0.66, "unenhanced_sommerfeld_coefficient_mJ_per_K2_per_mol_of_atoms": 1.57, "density_g_per_cm3": 5.12, "volume_Å3_per_atom": 22.02, "magnetic_order": "ferromagnetic", "kind_of_order_is_decided_in_this_method": false, "net_moment_μB_per_formula_unit": 2.45, "dimensions_of_bonding": 3, "is_polar": false, "nearest_neighbours_Å": {"Sc–Zn": 2.8, "Sc–In": 2.94, "Sc–Sc": 3.1}, "neighbours": {"Sc1": "7 In at 3.02 to 3.31 Å and 5 Sc at 3.15 to 3.52 Å", "Sc2": "3 Zn (1 at 2.92 and 2 at 2.97 Å), 4 In (1 at 2.97, 1 at 3.14 and 2 at 3.24 Å) and 6 Sc at 3.23 to 3.51 Å", "Sc3": "8 Sc at 3.10 to 3.32 Å and 4 In (1 at 3.15, 2 at 3.16 and 1 at 3.42 Å)", "Sc4": "1 Zn at 2.80 Å, 4 In (1 at 2.94, 2 at 3.02 and 1 at 3.20 Å) and 7 Sc at 3.10 to 3.49 Å [anticuboctahedron]", "Sc5": "3 Zn at 2.97 Å, 4 In (3 at 3.13 and 1 at 3.45 Å) and 7 Sc at 3.23 to 3.52 Å", "Sc6": "1 Zn at 2.83 Å, 5 In at 3.00 to 3.11 Å and 5 Sc (2 at 3.14, 2 at 3.35 and 1 at 3.49 Å)", "Zn": "8 Sc at 2.80 to 2.97 Å [cube]", "In1": "8 Sc at 2.94 to 3.13 Å and 3 In (2 at 3.31 and 1 at 3.45 Å)", "In2": "11 Sc at 3.02 to 3.45 Å and 1 In at 3.45 Å [anticuboctahedron]", "In3": "9 Sc at 3.00 to 3.42 Å and 2 In at 3.31 Å"}, "shortest_distances_of_other_pairs_Å": {"Zn–In": 3.5, "Zn–Zn": 3.5}, "lowest_mixture_of_other_formulas": [{"formula": "Sc2In", "space_group": "P6_3/mmc", "share_of_atoms": 0.6, "formation_energy_eV_per_atom": -0.477, "structure_is_from": "the Materials Project"}, {"formula": "Sc3Zn2In", "space_group": "P4/mmm", "share_of_atoms": 0.3, "formation_energy_eV_per_atom": -0.457, "structure_is_from": "Alexandria"}, {"formula": "ScIn", "space_group": "P4/mmm", "share_of_atoms": 0.1, "formation_energy_eV_per_atom": -0.556, "structure_is_from": "the Materials Project"}], "energy_above_that_mixture_meV_per_atom": 61}, "notes_on_the_results": {"notes": ["The magnetic order is undecided, since the lowest states are too close to rank with confidence."]}, "run_times": {"relaxation_and_ground_state": ["The learned potential PET-MAD, first guess at the structure, which DFT may not use (20 atoms): 14 s on 4 vCPUs (Intel Xeon).", "r²SCAN single point (20 atoms, 24 k-points, spin-polarised): 78 s on 4 vCPUs (Intel Xeon).", "r²SCAN single point, 46 runs: from 10 s (20 atoms, 96 k-points, light settings) to 2.3 min (40 atoms, 60 k-points, spin-polarised, light settings) on 16 vCPUs, summing to 38 min.", "r²SCAN relaxation, 3 runs (spin-polarised): from 2.0 min to 3.4 min (both of those: 40 atoms, 100 k-points, 5 steps) on 16 vCPUs, summing to 7.8 min.", "r²SCAN single point, 8 runs (20 atoms, 96 k-points, spin-polarised, light settings): 3.0 to 10 min each on 16 vCPUs, summing to 44 min.", "r²SCAN single point with band energies (20 atoms, 200 k-points, bands at 154 k-points, spin-polarised): 2.5 min on 16 vCPUs (Intel Xeon).", "Together these used 25 vCPU-hours."]}}